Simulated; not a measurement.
{"formula": "B", "space_group": "R-3m", "property": "self-trapping of a carrier as a small polaron", "of": {"carrier": "electron"}, "method": {"name": "r²SCAN supercell at one k-point, searched from several distortions in PBEsol, with the carrier's self-interaction avoided by taking its energy from an orbital of the distorted, neutral cell and its forces from a run with a twentieth of it", "program": "VASP 6.6.1, with our DFT code for the permittivities", "known_error": "In 34 cases in oxides and halides, of which only three were free holes, it agreed with measurement on whether a carrier traps itself."}, "notes": ["The remaining notes are on the crystal's structure and ground state.", "The gap in r²SCAN is typically 20 to 30% too narrow, by our tests."], "caution": "The crystal's structure or ground state is in some doubt; see the notes after the results.", "structure": {"cell": {"a": 4.899, "c": 12.514}, "sites": [["B", "18h", 0.1185, 0.8815, 0.3914], ["B", "18h", 0.1371, 0.8629, 0.1424]], "relaxed_in": "r²SCAN", "starting_structure": "a measured one from the Crystallography Open Database"}, "values": {"trapping_energy_eV": 0.0}, "ground_state": {"method": "r²SCAN", "program": "our DFT code", "energy_above_hull_meV_per_atom": 0, "magnetic_order": "none"}, "notes_on_the_results": {"notes": ["The supercell has 96 atoms, and its images lie 9.8 Å apart. In that cell, at one mean-value k-point, away from Γ, VASP relaxed two starting distortions with PBEsol, in which none bound the electron, and then the likeliest of them with r²SCAN. In r²SCAN, at that k-point, the undistorted cell's lowest empty orbital is 100% on B, counting only what lies within spheres about the atoms, which would miss much of it if it is s-like.", "No self-trapped electron was found. From the likeliest starting structure it spread too far to count as localised in both functionals, even when the forces that it exerts on the atoms were artificially increased. So the trapping energy is given as 0. A large polaron, wider than the cell, isn't ruled out.", "The remaining notes are on the crystal's structure and ground state.", "Learned potentials relaxed some other structures of this formula and put them higher, and DFT didn't calculate them, so one may still be lower."]}, "run_times": {"this_property": ["Our DFT code, r²SCAN single point (12 atoms, 5×5×5 k-mesh): 3 s on 4 vCPUs (AMD EPYC).", "Our DFT code, r²SCAN DFPT Γ-point phonons, permittivity and Born charges with their ground state (12 atoms, 6×6×6 k-mesh, 6×6×6 k-mesh for the density and further k-points of its own for the field's response): 7 s on 16 vCPUs (AMD EPYC)."]}}